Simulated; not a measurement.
{"material": "amorphous Fe₈₈B₁₂", "nominal_atomic_percent": {"B": 12.0, "Fe": 88.0}, "how_its_cells_were_made": "The learned potential PET-OMat-S 1.0 cooled 4 melts of about 100 atoms (starting temperature 2600 to 2700 K) at 70 to 75 K/ps, with its pressure corrected to DFT's, to 45% of their starting temperature, and then to 300 K in a few ps. VASP, in r²SCAN at one k-point, with collinear spin from a ferromagnetic start, then relaxed each glass's atoms and volume at 0 K. So fast a quench leaves more disorder than a real glass has, and the composition may really crystallise or unmix.", "cell": "Number 1 of 4. One cell's values scatter about the glass's.", "atoms_in_the_cell": {"B": 12, "Fe": 88}, "structure": {"method": "A learned potential's quench, relaxed in r²SCAN by VASP.", "cubic_cell_side_angstrom": 10.392, "positions_angstrom": {"B": [[3.74, 0.85, 7.23], [5.76, 6.19, 8.08], [10.36, 4.92, 1.76], [8.59, 0.17, 9.62], [6.59, 7.05, 5.1], [0.09, 5.6, 5.74], [6.71, 0.88, 5.49], [0.72, 8.8, 9.77], [5.86, 10.32, 1.53], [2.67, 7.46, 6.5], [10.1, 3.74, 0.44], [2.77, 2.65, 0.44]], "Fe": [[4.87, 9.75, 8.16], [2.85, 1.11, 5.11], [5.58, 3.66, 5.49], [9.79, 5.89, 10.32], [0.96, 8.39, 7.81], [9.07, 1.87, 0.36], [5.34, 8.3, 4.03], [2.94, 2.48, 2.73], [1.03, 2.07, 9.68], [2.05, 8.71, 0.96], [3.19, 8.0, 8.73], [9.03, 8.59, 9.26], [0.7, 10.2, 5.42], [5.55, 7.77, 9.44], [5.75, 1.55, 7.37], [7.58, 7.55, 3.17], [3.53, 7.59, 2.69], [2.29, 10.25, 9.11], [3.02, 8.66, 4.76], [8.11, 9.69, 1.32], [3.93, 1.63, 9.28], [8.25, 2.12, 8.5], [2.22, 6.16, 4.61], [5.03, 1.67, 4.22], [0.65, 7.64, 5.56], [8.63, 6.78, 5.53], [1.49, 0.26, 3.04], [9.37, 3.93, 4.87], [3.76, 2.91, 6.93], [4.93, 10.17, 5.69], [5.89, 4.01, 8.13], [3.69, 6.69, 0.56], [7.78, 6.03, 8.79], [3.93, 5.73, 8.9], [9.42, 0.87, 2.89], [6.52, 10.27, 9.88], [3.27, 3.79, 4.69], [1.42, 6.7, 9.68], [9.32, 8.95, 3.99], [4.85, 5.94, 4.44], [2.61, 3.79, 8.81], [10.26, 0.19, 8.31], [6.27, 2.45, 9.85], [3.92, 5.35, 6.61], [1.65, 5.91, 7.34], [1.74, 4.48, 0.57], [9.32, 8.94, 6.63], [4.22, 9.55, 0.25], [4.78, 1.66, 1.29], [9.92, 6.25, 3.57], [0.12, 10.32, 0.65], [6.78, 3.77, 1.48], [7.6, 7.45, 0.42], [2.5, 0.73, 0.95], [7.17, 1.51, 1.71], [7.29, 5.03, 3.99], [7.17, 9.04, 5.42], [9.89, 7.97, 1.42], [0.12, 4.11, 8.67], [1.17, 8.33, 3.28], [1.76, 1.63, 7.36], [0.72, 2.17, 4.44], [7.17, 7.87, 7.49], [0.78, 2.34, 1.71], [5.76, 8.36, 1.63], [8.78, 0.69, 5.26], [6.85, 10.3, 3.48], [3.98, 10.17, 2.88], [3.3, 5.12, 2.56], [7.56, 2.71, 6.25], [7.61, 0.05, 7.53], [8.74, 4.58, 7.1], [1.34, 3.87, 6.18], [9.09, 3.44, 2.49], [9.82, 6.64, 7.74], [7.37, 2.4, 3.89], [5.17, 3.74, 3.08], [8.19, 4.02, 9.95], [5.67, 6.02, 2.16], [8.27, 5.62, 1.75], [2.68, 9.57, 6.82], [6.05, 5.47, 10.26], [4.32, 4.0, 0.55], [4.83, 7.69, 6.57], [6.6, 5.54, 6.39], [1.43, 6.43, 1.9], [1.12, 4.33, 3.42], [9.93, 2.24, 6.8]]}}, "density": {"method": "The volume that VASP's r²SCAN gave after the learned potential's quench.", "known_error": "Against 31 measured amorphous metals it was 3% high on average, and its root-mean-square error in a change was 9%.", "g_per_cm3": 7.46}}